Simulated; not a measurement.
{"material": "amorphous SiO₂/largely crystalline HfO₂ with an oxide layer of 75% Mo and 25% Ti", "family": "dipole layers between amorphous silica and largely crystalline hafnia", "design": {"dopant": "Mo", "codopant": "Ti", "share": 25}, "added_cations_1e14_per_cm2": {"Mo": 5.44, "Ti": 1.81}, "method": "Learned potentials made this structure. NEP89 quenched the two films, and PET-MAD relaxed them, and then, with every mass set to 25 u, melted the middle of the stack at 5000 K, held it at 3200 K for 4.5 ps, cooled it to 1400 K in 9 ps and then to 100 K, and relaxed it. r²SCAN at 500 eV (PAW, Γ point, dipole correction) then relaxed it for up to 12 steps, towards 0.12 eV/Å. Atoms tagged 0 stayed where the potentials put them, and those tagged 2 moved as one body. The undoped stacks' and crystalline oxides' values were calculated beforehand in the DFT code, with the same PAW files. A threshold shift is the vacuum step of a blank, which is the same stack with a layer of HfO₂, less this stack's.", "check_against_measurements": "This method missed its check: for six elements, differences between mean shifts were 0.32 V off, where 0.25 was allowed and predicting no change gives 0.44. That supports a large change's direction, and not its size. The other quantities are unchecked. No measured shift was compared for Mo. Measured with Ti alone, in other stacks: about +0.25 V for 1 nm of its oxide (Maeng et al., Applied Physics Letters 96, 082905, 2010).", "limits": "There is no silicon channel, gate metal or fixed charge, and the layer was put at the interface by hand. The potentials have no explicit long-range electrostatics. PET-MAD's energies favour large dipoles more than r²SCAN's do, so it probably exaggerates differences between layers. The slab's free faces can set its gap. The melt's height is fixed by an assumed volume for each oxide, which the added thickness mostly repeats.", "note": "This is one small glass. Its step scatters from glass to glass by 0.6 to 1.2 V, depending on the layer, so only the mean of many is a prediction. A state's shares are as the DFT code divides it among the atoms, and another division would give other shares.", "zero_of_the_shifts": "The blank only adds HfO₂ to HfO₂, which should shift nothing, yet its vacuum step lies 0.26 ± 0.05 V from that of the stack with no layer, for an unknown cause. So the zero of these shifts is unsure by about that much, and those from the blank were mostly more negative than the measured ones.", "threshold_shift_of_all_cells_V": {"mean": -0.298, "standard_error": 0.073, "cells": 119, "mean_from_the_stack_with_no_layer": -0.015}, "r2SCAN": {"vacuum_step_hafnia_less_silica_eV": -1.492, "slab_gap_eV": 2.373, "highest_filled_state_shares": {"O": 0.96, "Si": 0.0, "Hf": 0.04, "Ti": 0.0, "Mo": 0.0}, "lowest_empty_state_shares": {"O": 0.39, "Si": 0.01, "Hf": 0.02, "Ti": 0.05, "Mo": 0.54}, "threshold_shift_V": 0.03, "largest_force_left_eV_per_angstrom": 0.111, "dopants": {"Mo": {"effective_coordination_number": 4.04, "oxygen_bond_angstrom": 1.79, "share_of_its_oxygens_on_Si": 0.23, "share_of_its_oxygens_on_Hf": 0.54}, "Ti": {"effective_coordination_number": 3.79, "oxygen_bond_angstrom": 1.836, "share_of_its_oxygens_on_Si": 0.22, "share_of_its_oxygens_on_Hf": 0.67}}, "Si_O_Si_bridges": 43, "oxygens_on_one_Si": 10, "O_O_bonds": 0}, "structure_from_the_learned_potentials": {"cell_angstrom": [10.5, 10.5, 30.0], "elements": "O Si O O O O O O O O O O O Si Si Si O O Si Si O O O O Si Si O Si Si O Si O Si O O O O Si O Si Si O O O Si O O O O O Si O O O O O O O Si O Si O Si O O Si Si Si Si O O O Hf O O Hf Hf O O O O O O O O O O O O Hf O O O Hf O Hf O O O O O O Hf O Hf O O Hf Hf Hf O O Hf O O O Hf Hf O O O O Hf O Hf Hf O Hf O Hf O Hf O O Hf Hf O O O Hf O O O Hf O O O O O Ti O O O Mo Mo O Mo Ti O O O O Mo O O O Mo Mo O O O O O O", "tags": "011001110001000011001101111100011001001110000010100101100001111000110011111211222221112122211112112122211122112122221122112121221122211222111212111111111111111111111111111111", "positions_angstrom": [[9.02, 7.674, 5.904], [8.197, 8.212, 12.095], [3.195, 7.951, 10.58], [6.569, 7.898, 8.514], [5.704, 0.952, 7.556], [2.327, 9.44, 12.572], [5.785, 5.755, 10.181], [2.744, 1.784, 9.376], [7.184, 9.766, 5.966], [5.627, 4.313, 5.338], [6.888, 3.154, 7.223], [1.513, 3.702, 10.549], [9.786, 10.264, 5.864], [10.114, 6.482, 6.242], [3.222, 9.884, 6.184], [6.782, 3.162, 5.595], [6.731, 7.618, 12.44], [1.204, 7.241, 13.583], [4.653, 4.762, 6.604], [9.652, 3.538, 5.879], [3.329, 5.518, 9.956], [9.936, 5.481, 14.652], [3.261, 10.345, 7.736], [5.73, 2.12, 9.617], [4.532, 5.024, 10.893], [2.409, 6.802, 9.762], [1.787, 9.981, 10.055], [10.456, 6.28, 13.297], [9.175, 4.836, 8.501], [6.327, 1.685, 5.104], [5.993, 0.391, 6.032], [6.808, 10.22, 9.744], [2.95, 9.473, 11.081], [0.166, 2.249, 5.737], [3.303, 5.57, 6.179], [0.216, 4.99, 12.38], [5.41, 5.811, 7.57], [2.508, 6.942, 6.596], [4.295, 10.351, 10.71], [5.817, 0.861, 13.546], [7.643, 8.952, 9.192], [2.224, 7.022, 8.189], [3.272, 8.268, 6.104], [9.987, 6.098, 7.834], [8.67, 9.215, 6.395], [1.891, 0.118, 5.563], [8.383, 8.299, 10.481], [4.352, 3.371, 7.44], [6.16, 1.04, 11.966], [10.084, 5.055, 5.432], [0.534, 0.724, 6.266], [9.693, 4.46, 9.966], [1.067, 7.062, 5.885], [2.496, 1.8, 12.068], [4.773, 5.394, 12.433], [8.748, 9.251, 8.016], [8.274, 3.358, 5.023], [9.363, 3.619, 7.462], [5.638, 2.512, 8.029], [4.136, 3.448, 10.974], [5.716, 0.679, 10.464], [2.069, 1.772, 15.023], [0.488, 4.891, 10.806], [4.597, 10.316, 5.464], [0.81, 0.624, 7.896], [6.348, 6.304, 8.77], [2.73, 2.691, 10.698], [1.549, 8.824, 13.895], [2.168, 0.381, 8.786], [7.698, 5.417, 8.765], [9.243, 7.133, 12.693], [0.974, 6.385, 10.377], [7.895, 6.696, 18.625], [1.506, 4.192, 16.538], [6.672, 1.235, 17.547], [2.015, 0.785, 24.544], [9.076, 10.284, 20.783], [7.215, 5.447, 14.554], [3.764, 7.184, 24.976], [3.764, 9.991, 24.917], [7.263, 9.993, 24.924], [7.266, 1.934, 24.975], [3.765, 4.742, 24.922], [9.448, 8.058, 19.003], [2.694, 0.737, 19.266], [0.479, 3.545, 21.313], [9.005, 4.788, 22.968], [7.234, 0.913, 14.306], [9.013, 7.509, 23.161], [9.014, 0.787, 24.547], [5.513, 10.036, 22.963], [3.896, 6.042, 20.768], [6.364, 6.223, 19.946], [2.046, 2.09, 20.746], [0.708, 6.43, 21.335], [2.015, 6.036, 24.549], [3.811, 8.66, 21.314], [1.753, 8.487, 19.285], [9.004, 10.037, 22.963], [7.124, 3.78, 21.333], [7.262, 4.744, 24.93], [5.514, 4.788, 22.968], [5.516, 0.786, 24.548], [3.507, 3.583, 21.331], [5.301, 4.514, 20.575], [7.267, 8.716, 21.288], [3.764, 1.932, 24.974], [0.265, 3.372, 23.449], [2.162, 5.143, 20.76], [2.207, 9.792, 20.788], [2.012, 4.784, 22.966], [8.861, 2.967, 19.153], [3.766, 8.622, 23.446], [2.015, 2.257, 23.157], [5.515, 7.509, 23.163], [2.012, 10.032, 22.962], [4.68, 1.101, 18.325], [9.033, 4.032, 20.749], [0.262, 9.991, 24.914], [0.265, 7.184, 24.974], [5.298, 2.386, 19.855], [0.499, 0.791, 20.86], [0.265, 8.621, 23.445], [3.512, 0.928, 21.557], [7.265, 3.377, 23.452], [5.622, 0.968, 21.262], [7.266, 7.185, 24.977], [3.765, 3.373, 23.448], [2.663, 4.088, 13.75], [8.695, 1.669, 17.705], [0.266, 1.932, 24.974], [9.013, 6.038, 24.552], [5.517, 2.259, 23.163], [5.328, 10.168, 19.781], [5.622, 8.164, 20.377], [5.516, 6.037, 24.553], [9.015, 2.261, 23.161], [0.263, 4.742, 24.92], [8.724, 0.036, 16.194], [4.503, 8.843, 15.473], [0.233, 8.847, 21.253], [2.014, 7.506, 23.159], [6.695, 8.754, 15.831], [7.264, 8.626, 23.449], [4.922, 9.973, 17.137], [7.59, 0.991, 21.274], [4.793, 7.157, 14.459], [0.114, 9.547, 14.242], [8.43, 9.649, 12.794], [5.9, 6.358, 13.439], [9.111, 6.29, 16.974], [1.952, 3.443, 19.172], [8.705, 0.075, 18.864], [3.012, 2.452, 13.758], [0.429, 7.351, 19.767], [1.307, 6.0, 18.993], [1.794, 2.794, 17.412], [6.89, 9.743, 17.217], [4.846, 2.159, 13.935], [6.739, 8.361, 18.552], [6.846, 5.515, 17.203], [3.504, 2.21, 17.132], [9.006, 0.122, 14.357], [4.541, 4.575, 18.609], [9.132, 5.748, 19.882], [9.769, 1.564, 14.012], [8.533, 5.142, 15.741], [4.979, 5.497, 17.134], [4.357, 7.146, 17.09], [8.595, 3.49, 16.274], [2.551, 8.924, 15.138], [4.541, 4.618, 15.768], [0.317, 1.791, 17.368], [4.956, 10.076, 13.975]]}, "structure_after_r2SCAN": {"cell_angstrom": [10.5, 10.5, 30.0], "elements": "O Si O O O O O O O O O O O Si Si Si O O Si Si O O O O Si Si O Si Si O Si O Si O O O O Si O Si Si O O O Si O O O O O Si O O O O O O O Si O Si O Si O O Si Si Si Si O O O Hf O O Hf Hf O O O O O O O O O O O O Hf O O O Hf O Hf O O O O O O Hf O Hf O O Hf Hf Hf O O Hf O O O Hf Hf O O O O Hf O Hf Hf O Hf O Hf O Hf O O Hf Hf O O O Hf O O O Hf O O O O O Ti O O O Mo Mo O Mo Ti O O O O Mo O O O Mo Mo O O O O O O", "tags": "011001110001000011001101111100011001001110000010100101100001111000110011111211222221112122211112112122211122112122221122112121221122211222111212111111111111111111111111111111", "positions_angstrom": [[9.02, 7.674, 5.904], [8.283, 8.324, 12.094], [3.238, 7.966, 10.578], [6.569, 7.898, 8.514], [5.704, 0.952, 7.556], [2.412, 9.512, 12.568], [5.809, 5.785, 10.199], [2.744, 1.778, 9.431], [7.184, 9.766, 5.966], [5.627, 4.313, 5.338], [6.888, 3.154, 7.223], [1.532, 3.723, 10.588], [9.786, 10.264, 5.864], [10.114, 6.482, 6.242], [3.222, 9.884, 6.184], [6.782, 3.162, 5.595], [6.817, 7.733, 12.452], [1.31, 7.351, 13.581], [4.653, 4.762, 6.604], [9.652, 3.538, 5.879], [3.361, 5.541, 9.955], [10.043, 5.672, 14.661], [3.261, 10.345, 7.736], [5.719, 2.144, 9.614], [4.551, 5.095, 10.938], [2.44, 6.823, 9.759], [1.815, 9.966, 10.049], [10.554, 6.404, 13.279], [9.175, 4.836, 8.501], [6.327, 1.685, 5.104], [5.993, 0.391, 6.032], [6.815, 10.238, 9.723], [2.999, 9.491, 11.07], [0.166, 2.249, 5.737], [3.303, 5.57, 6.179], [0.26, 5.078, 12.395], [5.41, 5.811, 7.57], [2.508, 6.942, 6.596], [4.332, 10.377, 10.71], [5.942, 1.074, 13.526], [7.643, 8.962, 9.186], [2.224, 7.022, 8.189], [3.272, 8.268, 6.104], [9.987, 6.098, 7.834], [8.67, 9.215, 6.395], [1.891, 0.118, 5.563], [8.422, 8.364, 10.475], [4.352, 3.371, 7.44], [6.224, 1.102, 11.931], [10.084, 5.055, 5.432], [0.534, 0.724, 6.266], [9.719, 4.495, 9.97], [1.067, 7.062, 5.885], [2.572, 1.873, 12.145], [4.778, 5.565, 12.457], [8.748, 9.251, 8.016], [8.274, 3.358, 5.023], [9.363, 3.619, 7.462], [5.638, 2.512, 8.029], [4.159, 3.51, 11.03], [5.743, 0.704, 10.452], [2.362, 1.972, 15.135], [0.512, 4.926, 10.818], [4.597, 10.316, 5.464], [0.81, 0.624, 7.896], [6.348, 6.304, 8.77], [2.759, 2.722, 10.739], [1.651, 8.929, 13.906], [2.168, 0.381, 8.786], [7.698, 5.417, 8.765], [9.356, 7.268, 12.669], [1.008, 6.414, 10.38], [8.273, 7.067, 18.631], [1.83, 4.508, 16.504], [6.99, 1.528, 17.542], [2.392, 1.178, 24.539], [9.484, 10.668, 20.792], [7.332, 5.692, 14.567], [4.142, 7.576, 24.971], [4.141, 10.383, 24.912], [7.64, 10.385, 24.919], [7.643, 2.327, 24.97], [4.142, 5.134, 24.917], [9.795, 8.426, 19.031], [3.037, 1.125, 19.253], [0.857, 3.949, 21.301], [9.382, 5.181, 22.963], [7.378, 1.098, 14.248], [9.391, 7.902, 23.156], [9.391, 1.18, 24.542], [5.89, 10.429, 22.958], [4.266, 6.431, 20.783], [6.718, 6.583, 19.924], [2.417, 2.478, 20.733], [1.106, 6.846, 21.322], [2.392, 6.428, 24.544], [4.18, 9.053, 21.307], [2.111, 8.896, 19.261], [9.381, 10.429, 22.957], [7.494, 4.153, 21.327], [7.64, 5.136, 24.925], [5.891, 5.18, 22.962], [5.893, 1.179, 24.543], [3.868, 3.972, 21.319], [5.671, 4.886, 20.581], [7.61, 9.076, 21.275], [4.142, 2.324, 24.969], [0.643, 3.765, 23.444], [2.526, 5.541, 20.75], [2.58, 10.178, 20.781], [2.39, 5.176, 22.961], [9.183, 3.321, 19.108], [4.144, 9.014, 23.44], [2.393, 2.65, 23.152], [5.892, 7.901, 23.158], [2.389, 10.425, 22.956], [5.022, 1.468, 18.311], [9.397, 4.359, 20.715], [0.64, 10.384, 24.909], [0.643, 7.576, 24.969], [5.66, 2.762, 19.849], [0.871, 1.194, 20.882], [0.642, 9.013, 23.439], [3.882, 1.309, 21.539], [7.642, 3.77, 23.446], [6.005, 1.336, 21.246], [7.643, 7.578, 24.972], [4.143, 3.765, 23.443], [2.776, 4.24, 13.746], [9.032, 1.974, 17.687], [0.644, 2.325, 24.968], [9.391, 6.43, 24.547], [5.894, 2.652, 23.157], [5.689, 10.542, 19.769], [5.976, 8.526, 20.358], [5.893, 6.429, 24.547], [9.392, 2.653, 23.155], [0.641, 5.134, 24.914], [8.928, 0.311, 16.154], [4.616, 9.113, 15.51], [0.612, 9.242, 21.254], [2.392, 7.899, 23.154], [6.859, 9.04, 15.743], [7.642, 9.019, 23.443], [5.153, 10.322, 17.107], [7.972, 1.363, 21.272], [4.949, 7.428, 14.497], [0.23, 9.678, 14.249], [8.538, 9.762, 12.788], [5.955, 6.513, 13.467], [9.367, 6.567, 16.969], [2.272, 3.801, 19.133], [9.15, 0.462, 18.893], [3.181, 2.619, 13.767], [0.818, 7.74, 19.748], [1.685, 6.382, 18.975], [2.124, 3.121, 17.389], [7.103, 10.044, 17.108], [5.042, 2.43, 13.879], [7.083, 8.722, 18.505], [7.079, 5.915, 17.195], [3.863, 2.598, 17.13], [9.153, 0.294, 14.298], [4.818, 4.955, 18.635], [9.478, 6.086, 19.884], [9.934, 1.693, 13.845], [8.647, 5.42, 15.778], [5.217, 5.887, 17.166], [4.574, 7.533, 17.173], [8.73, 3.763, 16.286], [2.667, 9.066, 15.14], [4.732, 5.02, 15.806], [0.626, 2.137, 17.344], [5.008, 10.364, 14.025]]}, "run_times": ["melt and quench of 2 cells with the learned potential PET-MAD, 64 runs (174 atoms): 2,381 to 6,620 s each on 4 vCPUs (AMD EPYC, Intel Xeon).", "r²SCAN relaxation, 127 runs (174 atoms): 99 to 1,526 s each on 16 vCPUs (AMD EPYC, Intel Xeon).", "HSE06 single point, 4 runs (174 atoms): 614 to 946 s each on 16 vCPUs (AMD EPYC, Intel Xeon)."]}